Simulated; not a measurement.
{"formula": "CuC10N2H6I4Br2", "space_group": "P-1", "property": "Bader charges", "method": {"name": "r²SCAN+rVV10, with Bader's analysis of the density", "program": "our DFT code", "known_error": "In our tests on over 100 crystals, our DFT code's and VASP's mean charges of an element differed by 0.01 e in the median, and by about 0.3 e at most, in perchlorates, where our DFT code's match a calculation with all the electrons."}, "notes": ["Sites are numbered by element in the order of the structure's list, and are given only where an element's atoms differ by 0.05 e or more.", "A Bader charge is not an oxidation state: in a salt it's usually smaller, and in an alloy it also counts how the atoms share the space.", "Our own script averages the atoms' charges, and gives any maximum of the density on a bond between two like atoms of a non-metal or metalloid to those atoms.", "The values leave out spin–orbit coupling.", "The remaining notes are on the crystal's structure and ground state.", "Without a U, the gap in r²SCAN+rVV10 of a compound with moments on an open d shell can be several times too narrow.", "r²SCAN+rVV10 can choose the wrong magnetic order, or give one to a crystal that really has none."], "caution": "The crystal's structure or ground state is in some doubt; see the notes after the results.", "values": {"mean_charges_e": {"Cu": 0.93, "C": 0.14, "N": -1.32, "H": 0.11, "I": 0.19, "Br": -0.56}, "charges_of_unlike_sites_e": {"C1": 0.03, "C2": 0.34, "C3": 0.02, "C4": 0.55, "C5": -0.23}, "mean_basin_volumes_Å3": {"Cu": 12.3, "C": 10.4, "N": 11.8, "H": 6.2, "I": 43.3, "Br": 39.4}}, "structure": {"cell": {"a": 6.602, "b": 8.471, "c": 8.576, "alpha": 71.57, "beta": 75.02, "gamma": 90.41}, "sites": [["Cu", "1a", 0, 0, 0], ["C", "2i", 0.0614, 0.3953, 0.1838], ["C", "2i", 0.097, 0.2772, 0.1014], ["C", "2i", 0.138, 0.6076, 0.7101], ["C", "2i", 0.2495, 0.8381, 0.7826], ["C", "2i", 0.2953, 0.7267, 0.693], ["N", "2i", 0.0556, 0.8358, 0.8827], ["H", "2i", 0.1678, 0.5173, 0.6433], ["H", "2i", 0.1863, 0.4877, 0.1668], ["H", "2i", 0.3669, 0.932, 0.7752], ["I", "2i", 0.3962, 0.2621, 0.9489], ["I", "2i", 0.3995, 0.2551, 0.4643], ["Br", "2i", 0.1007, 0.8108, 0.248]], "relaxed_in": "r²SCAN+rVV10", "starting_structure": "a measured one from the Crystallography Open Database"}, "ground_state": {"method": "r²SCAN+rVV10", "program": "our DFT code", "energy_above_hull_meV_per_atom": 308, "magnetic_order": "ferromagnetic", "kind_of_order_is_decided_in_this_method": false}, "notes_on_the_results": {"notes": ["The remaining notes are on the crystal's structure and ground state.", "The magnetic order is undecided, since the lowest states are too close to rank with confidence.", "The gap depends on the order: in r²SCAN+rVV10 and on the same k-points, another state, with opposed spins and no net moment, has a gap that is 0.05 eV wider."]}, "run_times": {"this_property": ["Our DFT code, r²SCAN+rVV10 single point with Bader charges (25 atoms, 96 k-points, spin-polarised): 37 s on 16 vCPUs (AMD EPYC)."]}}